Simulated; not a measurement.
{"formula": "YMg0.233Au0.767", "space_group": "Pm-3m", "property": "random alloy", "of": {"alloy": "YMg1-xAux", "x": 0.767}, "method": {"name": "r²SCAN on a special quasirandom cell of 60 atoms, at 0 K and without the entropy of mixing", "program": "The DFT code, and icet 4.0 for the arrangement", "known_error": "We have no test on such alloys, and in our tests on eight alloys of two metals, the mixing energy missed the measured or fitted one by 17 meV per atom on average, and by 48 in Cu–Au."}, "notes": ["Neither end member was found to have moments, and the cell was calculated without spin.", "The distances are means over each shared site's 8 nearest atoms.", "The formation energy is relative to hcp Y (ferromagnetic in r²SCAN, unlike the real metal; the moments lower that metal by about 40 meV per Y atom), fcc Au and hcp Mg."], "values": {"mixing_energy_meV_per_atom": -7.7, "interaction_parameter_eV_per_shared_site": -0.086, "formation_energy_eV_per_atom": -0.736, "density_g_per_cm3": 8.55, "volume_Å3_per_atom": 23.85, "volume_above_vegards_law_percent": -1.0, "mean_nearest_neighbour_distances_Å": {"Y–Mg": 3.22, "Y–Au": 3.13}}, "structure": {"cell": {"a": 3.627}, "sites": [["Y", "1a", 0, 0, 0], [{"Mg": 0.233, "Au": 0.767}, "1b", 0.5, 0.5, 0.5]], "relaxed_in": "r²SCAN", "starting_structure": "one between the relaxed YMg and YAu, both begun in the structure of YMg, which is a measured one from the Crystallography Open Database"}, "ground_state": {"method": "r²SCAN", "program": "dft", "energy_above_hull_meV_per_atom": 57}, "notes_on_the_results": {"notes": ["Among measured and predicted phases the hull is of Y2Au (Pnma), YMgAu (P-62m) and YAu (Cmcm), and lies 65 meV per atom below the end members in this structure, from which the mixing energy is taken.", "The mixing energy takes the end members on their usual meshes, and would be −6.8 meV per atom with them on the cell's own k-points. In our tests on small cells of metals, the k-points left errors of up to 4 meV per atom in the mixing energy.", "The structure is the supercell's average, in YMg's symmetry, and the atoms lie up to 0.46 Å from its sites. A learned potential took the relaxation's first steps, and DFT finished it."]}, "run_times": {"this_property": ["r²SCAN single point, 9 runs: from 2 s (2 atoms, 11×11×11 k-mesh, light settings) to 5 s (4 atoms, 512 k-points, spin-polarised, light settings) on 4 vCPUs (AMD EPYC), summing to 30 s.", "r²SCAN relaxation, 2 runs (2 atoms): 3 s (13×13×13 k-mesh, 2 steps) and 5 s (4,000 k-points, 4 steps) on 4 vCPUs (AMD EPYC).", "r²SCAN single point with band energies (2 atoms, 864 k-points, bands at 140 k-points): 3 s on 4 vCPUs (AMD EPYC).", "The learned potential PET-MAD, first guess at the structure, which DFT may not use (2 atoms): 17 s on 4 vCPUs (AMD EPYC).", "r²SCAN single point, 12 runs: from 4 s (2 atoms, 256 k-points, spin-polarised) to 30 s (2 atoms, 2,160 k-points) on 4 vCPUs (AMD EPYC), summing to 2.0 min.", "r²SCAN single point (60 atoms, 72 k-points): 2.5 min on 16 vCPUs (AMD EPYC).", "r²SCAN relaxation, 2 runs (2 atoms): 7 s (2,048 k-points, 4 steps) and 9 s (4,394 k-points, 2 steps) on 4 vCPUs (AMD EPYC).", "r²SCAN relaxation (60 atoms, 36 k-points, 4 steps): 3.8 min on 16 vCPUs (AMD EPYC).", "r²SCAN single point with band energies (2 atoms, 11×11×11 k-mesh, bands at 176 k-points): 7 s on 4 vCPUs (AMD EPYC).", "The learned potential PET-MAD, relaxations of the shaken end members, with the choice of their supercell (60 atoms): 57 s on 4 vCPUs (AMD EPYC).", "icet and the learned potential PET-MAD, search for a special quasirandom structure, and its relaxation to start DFT from (60 atoms): 39 s on 4 vCPUs (AMD EPYC).", "Together these used 2.0 vCPU-hours.", "Its runs, timed or not, include those on its pure end members."]}}